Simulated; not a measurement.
{"formula": "ScGa7N8", "space_group": "Cm", "property": "Seebeck coefficient against doping and temperature", "of": {"carriers": "holes"}, "method": {"name": "Boltzmann equation at a constant relaxation time, on HSE06's bands with spin–orbit coupling, as our own script fitted them to its levels and r²SCAN's", "program": "The DFT code and BoltzTraP2 26.3.1"}, "notes": ["BoltzTraP2 interpolated the bands from 217 k-points that symmetry leaves distinct, and misses further points near the edges by about 1 meV.", "Each mass is that of one parabolic band with as many holes and the same conductivity or Seebeck coefficient.", "The values without an axis are for grains of all orientations side by side. In so low a symmetry the axes are the conductivity's principal ones, which are found anew at each doping and temperature.", "While one sign of carrier conducts, the coefficient depends on how the relaxation time changes with energy, and not on its length. The second set of values has scattering in proportion to the density of states, which in doped crystals missed measurements by more, nearly always falling short, and sometimes had the wrong sign.", "Doping only moves the Fermi level in the static crystal's bands, which is crude at 10²¹ per cm³. Phonon drag and polarons are left out, and whether the crystal can be so doped or so heated isn't calculated.", "The remaining notes are on the crystal's structure and ground state.", "The gap in r²SCAN is typically 20 to 30% too narrow, by our tests."], "caution": "Some of these results are doubtful; see the notes after them.", "values": {"net_doping_per_cm3": [1e+18, 1e+19, 1e+20, 1e+21], "seebeck_coefficient_microvolt_per_K": {"300 K": [632, 436, 250, 101], "600 K": [745, 547, 351, 170], "900 K": [796, 598, 401, 209]}, "seebeck_coefficient_with_scattering_by_density_of_states_microvolt_per_K": {"300 K": [528, 333, 163, 56], "600 K": [659, 461, 269, 106], "900 K": [724, 526, 330, 149]}, "seebeck_coefficient_by_axis_microvolt_per_K": {"best conducting": {"300 K": [606, 409, 228, 94], "600 K": [727, 530, 335, 172], "900 K": [796, 597, 401, 215]}, "second": {"300 K": [646, 448, 258, 108], "600 K": [751, 553, 356, 174], "900 K": [802, 604, 406, 215]}, "third": {"300 K": [665, 467, 275, 103], "600 K": [760, 561, 364, 165], "900 K": [792, 594, 395, 197]}}, "conductivity_over_relaxation_time_1e18_per_ohm_m_s": {"300 K": [0.017, 0.17, 1.6, 15], "600 K": [0.015, 0.15, 1.5, 14], "900 K": [0.013, 0.13, 1.3, 12]}, "conductivity_over_relaxation_time_by_axis_1e18_per_ohm_m_s": {"best conducting": {"300 K": [0.023, 0.23, 2.1, 16], "600 K": [0.017, 0.17, 1.6, 15], "900 K": [0.014, 0.14, 1.4, 13]}, "second": {"300 K": [0.015, 0.15, 1.5, 14], "600 K": [0.014, 0.14, 1.4, 13], "900 K": [0.013, 0.13, 1.3, 12]}, "third": {"300 K": [0.013, 0.13, 1.3, 14], "600 K": [0.014, 0.14, 1.4, 13], "900 K": [0.012, 0.12, 1.2, 11]}}, "fermi_level_below_the_valence_band_top_eV": {"300 K": [-0.12, -0.06, 0.01, 0.11], "600 K": [-0.3, -0.18, -0.06, 0.08], "900 K": [-0.52, -0.34, -0.16, 0.04]}, "conductivity_mass_in_electron_masses": {"300 K": [1.7, 1.7, 1.7, 1.9], "600 K": [1.9, 1.9, 1.9, 2.0], "900 K": [2.2, 2.2, 2.2, 2.3]}, "seebeck_mass_in_electron_masses": {"300 K": [2.9, 3.0, 3.1, 3.7], "600 K": [3.5, 3.5, 3.5, 3.7], "900 K": [3.5, 3.5, 3.5, 3.5]}, "highest_power_factor_over_relaxation_time_1e10_W_per_m_K2_s": {"300 K": 15, "600 K": 40, "900 K": 54}, "doping_at_that_power_factor_per_cm3": {"300 K": 8e+20, "600 K": 1e+21, "900 K": 1e+21}, "seebeck_coefficient_at_that_power_factor_microvolt_per_K": {"300 K": 116, "600 K": 170, "900 K": 209}, "gap_of_these_bands_eV": 3.38}, "structure": {"cell": {"a": 10.434, "b": 6.445, "c": 7.64, "beta": 133}, "sites": [["Sc", "2a", 0, 0, 0], ["Ga", "2a", 0.0884, 0, 0.6671], ["Ga", "2a", 0.504, 0, 0.0043], ["Ga", "2a", 0.5812, 0, 0.6645], ["Ga", "4b", 0.2518, 0.2526, 0.5012], ["Ga", "4b", 0.338, 0.248, 0.1709], ["N", "2a", 0.1984, 0, 0.9997], ["N", "2a", 0.2771, 0, 0.6679], ["N", "2a", 0.6937, 0, 0.0023], ["N", "2a", 0.7623, 0, 0.6538], ["N", "4b", 0.027, 0.2599, 0.1763], ["N", "4b", 0.4406, 0.2518, 0.5021]], "relaxed_in": "r²SCAN", "starting_structure": "an ordered model of a disordered alloy, made by putting other elements into a structure from the Materials Project or the Crystallography Open Database and relaxing it with the learned potential PET-OMat"}, "ground_state": {"method": "r²SCAN", "program": "dft", "energy_above_hull_meV_per_atom": 71, "magnetic_order": "none"}, "notes_on_the_results": {"notes": ["The bands are r²SCAN's, corrected by a fit to HSE06's own levels at 40 k-points. Near the edges the fit misses a point that is left out of it by about 2 meV, on average.", "The bands have a gap of 3.38 eV, against a gap of 2.57 eV in r²SCAN with spin–orbit coupling.", "Within 0.3 eV of their top, the valence bands have maxima at Γ (one valley), at Γ (one valley, 0.02 eV lower) and at Γ (one valley, 0.04 eV lower).", "The highest power factor is sought among the dopings of 10¹⁷ to 10²¹ per cm³ that give the coefficient the carriers' own sign, and leave the Fermi level within 0.5 eV of the gap. At 600 and 900 K it is still rising at one of those limits."], "on_the_method": {"known_error": "In our only tests with gaps over 1 eV in r²SCAN, on three oxides and TiCoSb, whose gaps reach 2.2 eV, it fell short of all 14 measured coefficients, typically by a third."}}, "run_times": {"this_property": ["r²SCAN+SOC single point with band energies, 6 runs (16 atoms, 45 k-points): from 12 s (bands at 3 k-points) to 36 s (bands at 68 k-points) on 16 vCPUs (AMD EPYC), summing to 2.7 min.", "Gaussian-process model of a hybrid's correction to the bands, 3 runs: 2 s each on 4 vCPUs (AMD EPYC), summing to 6 s.", "HSE06+SOC single point with band energies, 3 runs (16 atoms, 3×3×3 k-mesh, light settings): from 2.2 min to 2.9 min (both of those: bands at 9 k-points) on 16 vCPUs (AMD EPYC), summing to 7.5 min.", "BoltzTraP2, band interpolation and Boltzmann transport (16 atoms, 16 bands, 217 irreducible k-points): 8 s on 4 vCPUs (AMD EPYC).", "BoltzTraP2, band interpolation and search for valleys (16 atoms, 16 bands, 217 irreducible k-points): 3 s on 4 vCPUs (AMD EPYC).", "Together these used 2.7 vCPU-hours."]}}